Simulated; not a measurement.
{"formula": "Y4CNS2", "space_group": "P2/m", "property": "relaxed structure and formation energy", "method": {"name": "r²SCAN", "program": "dft", "known_error": "On compounds other than oxides and halides in our tests, it missed measured formation enthalpies by 0.06 eV per atom and volumes by 1.6% on average. Its competing phases and elements may have used any of our builds. Put on one zero, their energies agreed within 0.13 meV per atom in nine of ten, but about one magnetic run in fifty ended in another state."}, "notes": ["A learned potential took the relaxation's first steps, and DFT finished it. No distortion of lower symmetry was looked for, except any that an order of spins or orbitals brings, so the crystal may be unstable against one.", "The hull is built from a list of measured and predicted phases of these elements, in the same method. Most of those were relaxed by a learned potential and then loosely by DFT, which in a few left the potential's cell as it was.", "In our tests the cohesive energies of 22 transition metals missed by 0.4 eV per atom on average, and a compound carries its elements' errors in proportion.", "The states at the Fermi level are averaged over about 0.1 eV.", "A label such as Y1 counts that element's sites, in the structure's order.", "The formation energy is relative to hcp Y (ferromagnetic in r²SCAN, unlike the real metal; the moments lower that metal by about 40 meV per Y atom), graphite, N₂ molecules and orthorhombic S₈.", "Our list of phases has no other structure of this formula, so none was compared."], "values": {"formation_energy_eV_per_atom": -1.848, "energy_above_hull_meV_per_atom": 14, "cohesive_energy_eV_per_atom": 6.2, "band_gap_eV": 0.0, "states_at_fermi_level_per_eV_per_atom": 0.21, "unenhanced_sommerfeld_coefficient_mJ_per_K2_per_mol_of_atoms": 0.49, "density_g_per_cm3": 5.05, "volume_Å3_per_atom": 18.32, "magnetic_order": "none", "dimensions_of_bonding": 3, "is_polar": false, "nearest_neighbours_Å": {"Y–C": 2.49, "Y–N": 2.5, "Y–S": 2.78}, "neighbours": {"Y1": "1 C at 2.49 Å, 2 N at 2.50 Å, 3 S (2 at 2.79 and 1 at 2.80 Å) and 9 Y at 3.39 to 3.68 Å [YCN₂S₃ octahedron, angles 82 to 95°]", "Y2": "2 C at 2.51 Å, 1 N at 2.51 Å, 3 S at 2.78 Å and 9 Y at 3.40 to 3.68 Å [YC₂NS₃ octahedron, angles 82 to 94°]", "C": "6 Y (2 at 2.49 and 4 at 2.51 Å)", "N": "6 Y (4 at 2.50 and 2 at 2.51 Å)", "S1": "6 Y (2 at 2.78 and 4 at 2.79 Å)", "S2": "6 Y (4 at 2.78 and 2 at 2.80 Å)"}, "lowest_mixture_of_other_formulas": [{"formula": "Y3CS2", "space_group": "C2/m", "share_of_atoms": 0.75, "formation_energy_eV_per_atom": -1.829, "structure_is_by_analogy": true}, {"formula": "YN", "space_group": "Fm-3m", "share_of_atoms": 0.25, "formation_energy_eV_per_atom": -1.959, "structure_is_from": "the Materials Project"}], "energy_above_that_mixture_meV_per_atom": 14}, "structure": {"cell": {"a": 6.349, "b": 3.675, "c": 6.63, "beta": 108.66}, "sites": [["Y", "2m", 0.2621, 0, 0.7896], ["Y", "2n", 0.2373, 0.5, 0.2129], ["C", "1a", 0, 0, 0], ["N", "1e", 0.5, 0.5, 0], ["S", "1f", 0, 0.5, 0.5], ["S", "1g", 0.5, 0, 0.5]], "relaxed_in": "r²SCAN", "before_relaxation": {"source": "a calculated one from the Alexandria database", "space_group": "P2/m", "cell": {"a": 6.37, "b": 3.684, "c": 6.642, "beta": 108.64}, "sites": [["Y", "2m", 0.2622, 0, 0.7892], ["Y", "2n", 0.2372, 0.5, 0.2136], ["C", "1a", 0, 0, 0], ["N", "1e", 0.5, 0.5, 0], ["S", "1f", 0, 0.5, 0.5], ["S", "1g", 0.5, 0, 0.5]]}}, "notes_on_the_results": {"notes": ["Through its 1 C, 2 N and 3 S, Y1 shares edges with 12 Y, and corners with 6 Y (Y–C/N/S–Y 180°). Through its 2 C, 1 N and 3 S, Y2 shares edges with 12 Y, and corners with 6 Y (Y–C/N/S–Y 180°).", "No lower state came from starting with parallel spins."]}, "run_times": {"relaxation_and_ground_state": ["The learned potential PET-MAD, first guess at the structure, which DFT may not use (8 atoms): 12 s on 4 vCPUs (Intel Xeon).", "r²SCAN single point, 4 runs (8 atoms): from 9 s (60 k-points, spin-polarised) to 15 s (240 k-points, spin-polarised, light settings) on 4 vCPUs (AMD EPYC), summing to 48 s.", "r²SCAN single point (8 atoms, 616 k-points): 8 s on 16 vCPUs (AMD EPYC).", "r²SCAN relaxation, 2 runs (8 atoms): 9 s (250 k-points, 5 steps) and 14 s (616 k-points, 4 steps) on 16 vCPUs (AMD EPYC).", "r²SCAN single point with band energies (8 atoms, 324 k-points, bands at 420 k-points): 10 s on 16 vCPUs (AMD EPYC).", "Together these used 15 vCPU-minutes."]}}